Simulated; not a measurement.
{"formula": "Y3MgRuIr2Zn2", "space_group": "Amm2", "property": "magnetic moments under pressure", "method": {"name": "r²SCAN, from cells of slightly less and more volume with the shape and atoms relaxed, at 0 K", "program": "dft", "known_error": "In our tests of r²SCAN on three strongly magnetic metals, the net moment's fall with pressure was within 12% of the measured one in two of them, but three times too small in YFe₂, and in 29 crystals whose d ln m/d ln V was 1 or more, another meta-GGA found no magnetic order in half, and typically differed by a factor of two in the rest."}, "notes": ["The values leave out spin–orbit coupling."], "caution": "The crystal's structure or ground state is in some doubt; see the notes after the results.", "structure": {"cell": {"a": 3.899, "b": 12.443, "c": 7.163}, "sites": [["Y", "2a", 0, 0, 0], ["Y", "4d", 0, 0.2087, 0.3997], ["Mg", "2b", 0.5, 0, 0.3594], ["Ru", "2a", 0, 0, 0.617], ["Ir", "4e", 0.5, 0.1673, 0.1042], ["Zn", "4e", 0.5, 0.1247, 0.7229]], "relaxed_in": "r²SCAN", "starting_structure": "a calculated one from the Open Quantum Materials Database"}, "values": {"log_moment_slope_with_log_volume": null, "hydrostatic_bulk_modulus_GPa": 109}, "ground_state": {"method": "r²SCAN", "program": "dft", "energy_above_hull_meV_per_atom": 37, "magnetic_order": "antiferromagnetic", "kind_of_order_is_decided_in_this_method": false}, "notes_on_the_results": {"notes": ["With 2% less and more volume (steps of 0.02 in ln V), and the shape and atoms relaxed, in the same magnetic order, the pressure changes by +2.27 and −2.09 GPa, which is a bulk modulus of 109 GPa. Each 1% of volume changes a by 0.28%, b by 0.35% and c by 0.37%.", "The moments are too weak for a slope, at 0.046 μB per atom. From the squeezed cell to the stretched one, the integral of the spin density's size is 0.044, 0.046 and 0.049 μB per atom.", "The remaining notes are on the crystal's structure and ground state.", "The magnetic order is undecided, since the lowest states are too close to rank with confidence. DFT often gives a metal weak moments that the real one lacks, so this one's may not be real."]}, "run_times": {"this_property": ["r²SCAN relaxation in a fixed cell, 7 runs (18 atoms, 270 k-points, spin-polarised): from 51 s (3 steps) to 3.1 min (4 steps) on 16 vCPUs, summing to 17 min."]}}